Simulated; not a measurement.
{"formula": "Na6Ge2S7", "space_group": "C2/c", "property": "orbital make-up of the electronic states", "method": {"name": "r²SCAN, with Löwdin's projections of the states", "program": "our DFT code", "known_error": "In our tests on 61 crystals, our DFT code and VASP agreed within 0.05 eV on a centre and 1 point on a share nine times in ten, but another choice of orbitals often changes a share by 10 to 60% of itself, and typically moves a centre by 0.1 eV, or by 0.3 for an early metal's d and 0.7 for a metal's p."}, "notes": ["Our DFT code projects the states on free atoms' orbitals, made orthogonal by Löwdin's method, and our own script averages over energy, so counts and shares are approximate.", "A shell's centre is the mean energy of the middle 80% of its filled states, over all its element's atoms, and its marks are the means around their 10% and 90% points. Its count includes its share of the bonds, so a formally empty shell has one too.", "Energies are from the valence-band top, and states are counted down to −17 eV. A shell may have gaps between its marks, so its centre is a mean and needn't be a level. Weight in a distant band can pull a mark far out, and the centre too.", "The shares of the highest filled and the lowest empty state are means over any states that are degenerate with them. Those within 0.3 eV can differ, since a flatter band nearby can outweigh that state.", "The rest of the states lies in shells that aren't named, such as most elements' outer s, or in no orbital, as between the atoms. At the lowest empty state it is so large that the named shells are a poor description. Most metals' empty p shells aren't projected on, so their neighbours' counts and shares take in part of that weight.", "The remaining notes are on the crystal's structure and ground state.", "The gap in r²SCAN is typically 20 to 30% too narrow, by our tests."], "values": {"filled_shells": {"Ge 4s": {"electrons_per_atom": 1.2, "centre_eV": -9.45, "lower_mark_eV": -13.5, "upper_mark_eV": -6.0}, "Ge 4p": {"electrons_per_atom": 2.2, "centre_eV": null, "lower_mark_eV": null, "upper_mark_eV": -2.4}, "S 3p": {"electrons_per_atom": 4.9, "centre_eV": -1.38, "lower_mark_eV": -4.0, "upper_mark_eV": -0.2}}, "shares_within_0.3_eV_of_the_valence_band_top_percent": {"S 3p": 98, "the rest": 2}, "shares_within_0.3_eV_of_the_conduction_band_bottom_percent": {"S 3p": 38, "Ge 4s": 25, "Ge 4p": 2, "the rest": 35}, "shares_of_the_highest_filled_state_percent": {"S 3p": 98, "the rest": 2}, "shares_of_the_lowest_empty_state_percent": {"S 3p": 27, "Ge 4s": 20, "Ge 4p": 1, "the rest": 52}}, "structure": {"cell": {"a": 9.084, "b": 10.458, "c": 15.064, "beta": 105}, "sites": [["Na", "4a", 0, 0, 0], ["Na", "4e", 0, 0.078, 0.25], ["Na", "8f", 0.1156, 0.3541, 0.5743], ["Na", "8f", 0.2287, 0.222, 0.8616], ["Ge", "8f", 0.1569, 0.4183, 0.3612], ["S", "4e", 0, 0.5379, 0.25], ["S", "8f", 0.0519, 0.2423, 0.3947], ["S", "8f", 0.1318, 0.1248, 0.679], ["S", "8f", 0.1969, 0.4372, 0.9727]], "relaxed_in": "r²SCAN", "starting_structure": "a measured one from the Crystallography Open Database"}, "ground_state": {"method": "r²SCAN", "program": "our DFT code", "energy_above_hull_meV_per_atom": 0, "magnetic_order": "none"}, "notes_on_the_results": {"notes": ["Part of Ge 4p lies far down, among the s bands, which pull its lower mark down to −11.6 eV, and can pull its centre too, which comes out at −5.66 eV, so neither is given as a value."]}, "run_times": {"this_property": ["Our DFT code, r²SCAN single point with density of states (30 atoms, 48 k-points, 324-point k-mesh for the density of states): 70 s on 16 vCPUs (AMD EPYC)."]}}